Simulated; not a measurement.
{"formula": "Na2CuMnF8", "space_group": "Cmmm", "property": "orbital make-up of the electronic states", "method": {"name": "r²SCAN+U (U = 3 eV on Cu and 1.7 eV on Mn), with Löwdin's projections of the states", "program": "our DFT code", "known_error": "In our tests on eleven compounds of Cr to Ni, VASP's U, which acts on other orbitals than our DFT code's, gave the d states 1 to 9 points more of the valence edge, in one made the lowest empty state another band's, and moved the d states' centre up by up to 0.4 eV and the anion's p down by up to 0.6 in the five where those were compared, while another choice of orbitals often changes a share by 10 to 60% of itself."}, "notes": ["Our DFT code projects the states on free atoms' orbitals, made orthogonal by Löwdin's method, and our own script averages over energy, so counts and shares are approximate.", "A shell's centre is the mean energy of the middle 80% of its filled states, over all its element's atoms, and its marks are the means around their 10% and 90% points. Its count includes its share of the bonds, so a formally empty shell has one too.", "What a shell has below the lowest energy that is counted, as in the 2s bands of N, O and F, is left out, so its count can be short.", "Energies are from the valence-band top, and states are counted down to −12 eV. A shell may have gaps between its marks, so its centre is a mean and needn't be a level. Weight in a distant band can pull a mark far out, and the centre too.", "The U lowers the filled states of the shell that it acts on and raises the empty ones, so these figures depend on its size.", "The shares of the highest filled and the lowest empty state are means over any states that are degenerate with them. Those within 0.3 eV can differ, since a flatter band nearby can outweigh that state.", "The rest of the states lies in shells that aren't named, such as most elements' outer s, or in no orbital, as between the atoms. Most metals' empty p shells aren't projected on, so their neighbours' counts and shares take in part of that weight.", "The remaining notes are on the crystal's structure and ground state.", "In our tests on five chlorides and bromides, the gap in r²SCAN with a U was up to 1.5 eV too narrow. We have tested no fluoride, whose gap may be several eV too narrow.", "r²SCAN+U can choose the wrong magnetic order, or give one to a crystal that really has none.", "Where Cu is beyond divalent, the gap and the moments can be false: r²SCAN with a U gave both to LaCuO₃, whose films are paramagnetic metals (Wang et al., arXiv:2504.07369, 2025)."], "caution": "The crystal's structure or ground state is in some doubt; see the notes after the results.", "structure": {"cell": {"a": 6.687, "b": 7.078, "c": 6.414}, "sites": [["Na", "4k", 0, 0, 0.247], ["Cu", "2b", 0.5, 0, 0], ["Mn", "2c", 0.5, 0, 0.5], ["F", "4g", 0.2287, 0, 0], ["F", "4h", 0.2312, 0, 0.5], ["F", "8n", 0, 0.3258, 0.2906]], "relaxed_in": "r²SCAN+U (U = 3 eV on Cu and 1.7 eV on Mn)", "starting_structure": "a calculated one from the Alexandria database"}, "values": {"filled_shells": {"Cu 3d": {"electrons_per_atom": 9.1, "centre_eV": -2.11, "lower_mark_eV": -4.2, "upper_mark_eV": -0.2}, "Mn 3d": {"electrons_per_atom": 4.6, "centre_eV": -3.95, "lower_mark_eV": -5.3, "upper_mark_eV": -0.9}, "F 2p": {"electrons_per_atom": 5.6, "centre_eV": -2.23, "lower_mark_eV": -4.4, "upper_mark_eV": -0.6}}, "shares_within_0.3_eV_of_the_valence_band_top_percent": {"F 2p": 67, "Cu 3d": 31, "Mn 3d": 1, "the rest": 1}, "shares_within_0.3_eV_of_the_conduction_band_bottom_percent": {"Mn 3d": 56, "F 2p": 35, "Cu 3d": 4, "the rest": 5}, "shares_of_the_highest_filled_state_percent": {"F 2p": 77, "Cu 3d": 22, "the rest": 1}, "shares_of_the_lowest_empty_state_percent": {"Mn 3d": 59, "F 2p": 36, "the rest": 5}}, "ground_state": {"method": "r²SCAN+U", "program": "our DFT code", "energy_above_hull_meV_per_atom": 35, "magnetic_order": "antiferromagnetic", "kind_of_order_is_decided_in_this_method": false}, "notes_on_the_results": {"notes": ["The remaining notes are on the crystal's structure and ground state.", "The crystal's relaxation began in space group P-1 with 12 atoms in the primitive cell, and ended within 0.03 Å of the higher symmetry of space group Cmmm.", "The magnetic order is undecided, since the lowest states are too close to rank with confidence.", "The gap depends on the order: in r²SCAN+U and on the same k-points, another state, with a net moment of 2.0 μB per formula unit, has a gap that is 0.06 eV narrower.", "The electrons with a U may settle in several states, and this is the lowest that a search found in this cell."]}, "run_times": {"this_property": ["Our DFT code, r²SCAN+U single point with density of states (24 atoms, 60 k-points, 648-point k-mesh for the density of states, spin-polarised): 2.0 min on 16 vCPUs (Intel Xeon)."]}}